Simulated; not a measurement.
{"formula": "BeZnGe2As4", "space_group": "I-42m", "property": "point defect", "of": {"defect": "Li on Zn's site"}, "method": {"name": "r²SCAN supercell at one k-point, searched from several starting structures in PBEsol, corrected for its size, and set against HSE06's band edges", "program": "VASP 6.6.1, with our DFT code for the band edges and the permittivity, and pydefect 0.10.1 for the correction", "known_error": "Twenty-four acceptors' levels were 0.26 eV from measured ones on average, and mostly too deep; formation energies were 0.5 eV off for Schottky and Frenkel pairs, nearly all in halides, and a like calculation of neutral oxygen vacancies was 0.8 eV off; those tests had no host whose gap r²SCAN closes."}, "notes": ["Charges from +1 to −1 were calculated, in a supercell of 48 atoms whose images lie 10.3 Å apart. There, at one mean-value k-point, away from Γ, VASP relaxed eight defect structures with PBEsol, and then, with r²SCAN, the best at each charge that the defect held. A relaxation stops, often at its first step in the second functional, once it is predicted to gain under 4 meV more in the first or 8 meV in the second, and that gain is counted. One that runs out of steps may have up to 50 meV left. The size correction (after Kumagai and Oba) uses a static permittivity of 12.9 to 13.2 by axis, from our DFT code's perturbation theory with r²SCAN. That functional gives this crystal a direct gap of only 0.35 eV, so the permittivity is a rough one, from a coarse k-mesh that avoids the points of high symmetry.", "Only the nearest neighbours are listed, so longer bonds may be left out."], "caution": "The crystal's structure or ground state is in some doubt; see the notes after the results.", "values": {"host_band_gap_eV": 0.46, "stable_charges": [0, -1], "transition_levels": [{"charges": "0/-1", "above_valence_band_eV": 0.02, "below_conduction_band_eV": 0.44, "kind": "shallow acceptor"}], "formation_energy_with_fermi_level_at_valence_band_top_eV": {"0": 0.96, "-1": 0.98}, "formation_energy_with_fermi_level_in_mid_gap_eV": 0.75, "growth_for_these_energies": {"favours_the_defect": "most", "chemical_potentials_from_elements_at_0_K_eV": {"Li": -1.11, "Zn": -0.72}, "in_equilibrium_with": ["the phases into which the crystal would decompose, in its place", "solid ZnGeAs₂ from the Materials Project", "solid GeAs₂ from the Materials Project", "solid GeAs from the Materials Project", "solid Li₅GeAs₃ from our own calculations"]}}, "structure": {"cell": {"a": 5.536, "c": 10.987}, "sites": [["Be", "2a", 0, 0, 0], ["Zn", "2b", 0, 0, 0.5], ["Ge", "4d", 0, 0.5, 0.25], ["As", "8i", 0.2367, 0.2367, 0.1157]], "relaxed_in": "r²SCAN", "starting_structure": "a calculated one from the Alexandria database"}, "ground_state": {"method": "r²SCAN", "program": "our DFT code", "energy_above_hull_meV_per_atom": 15, "magnetic_order": "none"}, "notes_on_the_results": {"notes": ["Aligned by the mean electrostatic potential, HSE06's valence-band top lies 0.20 eV below r²SCAN's, and its conduction-band bottom 0.17 eV above r²SCAN's, whose gap is 0.09 eV with the supercell's settings. Unless it is said below, a deep level stays put while those edges move, so its depth changes by that edge's shift.", "The level (0/−1) is shallow: no deeper state of its hole was found by a search that began in PBEsol, and a hydrogen-like model with a calculated band mass of 0.3 free-electron masses binds it by roughly 0.024 eV.", "At a charge of −1, it has 4 As at 2.39 Å, where Zn had 4 As at 2.42 Å.", "These energies put the crystal 15 meV per atom above its competing phases of other formulas, which is within the functional's error, so it is taken as level with them, which narrows the chemical potentials' range or fixes them.", "The remaining notes are on the crystal's structure and ground state.", "In r²SCAN, a gap as narrow as this crystal's is often half the real one, or less."]}, "run_times": {"this_property": ["Our DFT code, r²SCAN single point, 2 runs (8 atoms): 6 s (75 k-points) and 9 s (245 k-points) on 4 vCPUs (AMD EPYC).", "Our DFT code, r²SCAN single point with band energies, 4 runs (8 atoms, 147 k-points): from 8 s (bands at 7 k-points) to 17 s (bands at 90 k-points) on 4 vCPUs (AMD EPYC), summing to 41 s.", "Our DFT code, HSE06 single point with band energies, 2 runs (8 atoms, 5×5×5 k-mesh, bands at 3 k-points): 78 to 80 s each on 16 vCPUs (AMD EPYC).", "Our DFT code, r²SCAN DFPT permittivity and Born charges with their ground state (8 atoms, 75 k-points): 11 min on 4 vCPUs (AMD EPYC).", "Our DFT code, r²SCAN DFPT Γ-point phonons with their ground state (8 atoms, 75 k-points): 7.8 min on 16 vCPUs (AMD EPYC).", "pydefect, finite-size charge corrections, 7 runs: 2 to 4 s each on 4 vCPUs (AMD EPYC), summing to 22 s.", "Its runs, timed or not, include those on the perfect crystal, and any on an element, but not those behind its hull of competing phases."]}}